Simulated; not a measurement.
{"formula": "La2Pd6SiB", "space_group": "R-3m", "property": "optical response and colour of a metal", "method": {"name": "r²SCAN", "program": "dft", "known_error": "In our tests on 21 metals, its reflectance near 633 nm missed the measured one by 4 percentage points in the median, but by 19 to 28 in copper, TiN and AuAl₂, and in an earlier test by 38 in VN."}, "notes": ["The spectrum is that of independent particles, without local fields or spin–orbit coupling. The free electrons' damping isn't calculated, but taken as 0.1 eV. The transitions between bands are smeared by 0.1 eV, and their lifetimes, which would smooth peaks and dips, are left out.", "A reflectance is a flat surface's at normal incidence, and the colour is that of its mirror reflection in daylight. They and ε are means over polarisations. The film is free-standing and has that mean ε, and the sunlight is AM1.5G. The sphere is far smaller than the wavelength, and a value for a range is a mean over photon energy.", "r²SCAN misplaces the f levels of La, so the transitions from or to them are unreliable.", "The lowest plasmon is taken as the first energy at which ε₁ rises through zero with an ε₂ under 2, or under 5 if that zero is sharp. The strongest peak of energy loss can lie far higher. Over 8 eV ε₁ often grazes zero, so the plasmon can be many eV wide, and another zero could have counted. Its energy hasn't been tested against measurement."], "structure": {"cell": {"a": 5.791, "c": 18.681}, "sites": [["La", "6c", 0, 0, 0.2754], ["Pd", "18h", 0.1615, 0.8385, 0.1027], ["Si", "3a", 0, 0, 0], ["B", "3b", 0, 0, 0.5]], "relaxed_in": "r²SCAN", "starting_structure": "a calculated one from the Alexandria database"}, "values": {"unscreened_plasma_energy_of_free_electrons_eV": 2.97, "least_unscreened_plasma_energy_over_polarisations_eV": 2.52, "polarisation_of_plasmon_and_onset": "along c", "lowest_plasmon_eV": 11.19, "interband_onset_eV": null, "reflectance_percent": {"450 nm": 43, "550 nm": 50, "633 nm": 47, "650 nm": 47}, "permittivity_at_633_nm": {"ε1": 1.6, "ε2": 16}, "interband_ε2": {"0.5 eV": 44, "0.75 eV": 37, "1 eV": 36, "1.25 eV": 23, "1.5 eV": 19, "2 eV": 16, "3 eV": 9.9, "5 eV": 8.4}, "colour_CIELAB": {"L*": 75, "a*": -2, "b*": 6, "C*": 6}, "sunlight_absorbed_by_an_opaque_piece_percent": 46, "daylight_through_a_10_nm_film_percent": 30, "width_of_hyperbolic_range_eV": 0.0, "absorption_of_a_small_sphere_in_water_um2_per_um3": {"400 to 700 nm": 19, "700 to 1350 nm": 7.0}, "mean_interband_ε2_from_800_to_2500_nm": 31}, "ground_state": {"method": "r²SCAN", "program": "dft", "energy_above_hull_meV_per_atom": 77, "magnetic_order": "none"}, "notes_on_the_results": {"notes": ["The free electrons' plasma energy is 2.97 eV (2.5 across c and 3.7 along c). The plasmon is given for light polarised along c, where the crystal conducts best. That polarisation's ε₁ first rises through zero at 1.80 eV, but with an ε₂ of 10 that is too damped to count as a plasmon. The lowest zero that is sharp, or has little loss, is the plasmon at 11.19 eV.", "For light polarised along c, the ε₂ of the transitions between bands is already over 1 at 0.3 eV, the lowest energy that is looked at, so no onset is given. A clear window, in which it stays under 1 just above the plasmon, is looked for only where the plasmon lies under 5 eV.", "At 633 nm, by axis, ε is 0.70 + 19i across c and 3.3 + 10i along c. Depending on the polarisation, it reflects 52% across c and 38% along c, a contrast of 14 points.", "The absorption of a small sphere of it in water has no strong, clear peak between 0.5 and 5 eV, but rises to 54 μm² per μm³ by 5 eV. The sphere's plasmon needs ε₁ near −3.5 and a small ε₂.", "From 2.04 eV to 2.66 eV, ε₁ is negative for one polarisation and positive for another, and that is the widest of several such stretches. But to count as hyperbolic it has to be larger in size than ε₂ in both, and no such range is 0.05 eV wide. Within that stretch it comes nearest at 2.37 eV, where ε is −2.8 + 13i across c and 2.2 + 10i along c."]}, "run_times": {"this_property": ["r²SCAN single point with independent-particle optics (10 atoms, 432 k-points, 177 bands, k·p interpolation between the k-points): 4.0 min on 4 vCPUs (AMD EPYC)."]}}